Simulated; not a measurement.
{"series": "Guests put into the same voids of amorphous ZrB₂, in which only the guest changes", "guest": "Y", "host": "amorphous ZrB₂", "what": "One extra Y atom, put in turn into each cell's roomiest void and the roomiest that lies 4.5 Å or more from that, and the lowest way that was found out of the place in which it comes to rest. That can be the site of a host atom, which it has pushed away. These are single hops, often uphill or with neighbours moving too, and not a path across the film.", "method": "Plane-wave PAW DFT in our DFT code, in neutral cells at the host's own lattice, with a Gaussian smearing of 0.1 eV and no vibrational terms. r²SCAN relaxed the atoms to about 0.025 eV/Å, and ran climbing-image elastic bands to 0.06, at the one k-point (¼, ¼, ¼) and without the program's default test that a top has only one unstable direction. Its energies are single points with a search for lower electronic states, on a shifted 2×2×2 mesh, with a smooth cutoff centred on 510 eV, and are extrapolated to no smearing. PBEsol and RPBE have the same structures, scaled to the host's volume in that functional, with no relaxation or search of their own, so a very low barrier can come out negative. They start from r²SCAN's state, or for a foreign guest from V to Ni afresh, with a moment on it.", "search": "The learned potential PET-MAD-S 1.6 let the guest fall, up to six times, to any lower state that it found within 2 Å or behind a barrier under 0.3 eV. It then pulled it in up to 16 directions until it rested in a well 2 Å or more away, and relaxed up to six of those paths. r²SCAN ran up to four of the lowest. From r²SCAN's start, another learned potential then made bands to up to 32 points around the guest, and r²SCAN ran up to three of the lowest. Where r²SCAN met a lower start, both searches proposed again from there, for up to six rounds in all. r²SCAN's lowest band from the last start that moves the guest 1.8 Å or more is given, with any that ends in a well preferred.", "definitions": "The solution energy is the cell's with the guest, less the host's and that of an atom of the guest's element. Where the host relaxed to a lower state once the guest was taken out, that state is the reference (host_settled_by_eV). The barrier is the path's top over its start, and the top over the element is the sum of those two. Any settling of the glass along the path counts in its top and end. An element's reference is its crystal, relaxed in each functional: hexagonal close-packed Y (μB an atom: 0.7 in r²SCAN, though the real metal is no magnet). A rate is (kT/h) exp(−barrier/kT), with that prefactor assumed, for a guest that is already at the start. It ignores the hop back, and so is no rate of diffusion. Neighbours lie within 0.45 Å of the sum of the two covalent radii. Charges and volumes are Bader's, and are null where the program warned of unstable basins at or beside the guest, and for Be, whose charges proved erratic. Moments are Hirshfeld's, and in a host that is otherwise no magnet a small one on the cell alone may be an artefact. atoms_near lists those within 3.6 Å of the guest, by their x, y and z from it in Å. band is at the one k-point, and gives each image's distance of the guest from its start in Å, and its energy in eV. Of the other bands, an unfinished one was usually stopped as too high, so its top is no saddle, and one to no well ends under 0.05 eV below its top. band's_warnings are the program's own codes. estimated_change_at_a_relaxed_volume_eV comes from the pressures and the bulk modulus, and isn't included in any value.", "lab_check": "This missed its check. It rests on three loose measurements of Cu's activation energy, with a mark of 25% on average. The last probably includes the energy of solution, and our mean top over the element is 58% under it. We found no value that we could use for amorphous Ta–N, Ta–Si–N, Ti–Si–N, W–N or a carbide. In 32 scored cases in metallic glasses the same barrier was on average 53% off, and too low in all. So these single hops' barriers and rates shouldn't be taken for those of long-range diffusion. No solution energy was checked.", "known_errors": "Sites differ, so in nitrides and carbides a case's mean solution energy has a standard error of about 0.24 eV (34% of its typical size), and its mean barrier one of 0.23 eV (18%). In other hosts those are 0.16 eV (26%) and 0.18 eV (16%). A missed path leaves a barrier too high, and a missed site leaves a solution energy too high and usually its barrier too low. A settling of the glass that no run exposed counts as binding, and leaves a solution energy too low. The later rounds of the search lowered the first round's top by over 0.1 eV in 161 of 791 voids. In 5% of hops the motion across the top is chiefly the host's, so the barrier of the guest's own step may differ. In 15 cases, a search twice as hard from another seed moved 90 solution energies by a mean of 0.24 eV (31% of their mean size): 22 down and 14 up by over 0.1 eV, and at worst by 2.0. It moved 88 barriers by a mean of 0.29 eV (22% of their mean size): 22 down and 24 up by over 0.1 eV, and at worst by 2.5. It moved those 15 cases' mean barriers by a mean of 0.16 eV (12% of their mean size). Going from the one k-point to the mesh moved 1309 barriers of voids and vacancies by a mean of 0.05 eV (5% of their mean size), and a 3×3×3 mesh then moved 16 voids' barriers by a mean of 0.02 eV (1% of their mean size). VASP's r²SCAN, on the same structures, differed from 23 barriers by a mean of 0.005 eV (0.5% of their mean size). The test of a top's order left 13 voids' barriers unchanged, 12 of them in metallic glasses. Three more, in trial cells of nitrides, gave no comparison, as the repeat found a lower start. No larger cell was tried.", "the_host": {"cells": "3 periodic cells with no surface, chosen from four or five for a low energy and no strong Bragg peak, though so small a cell can be partly ordered or demixed. Learned potentials quenched them from the melt (NEP89, under 1 GPa, at about 9 and 40 K/ps). The learned PET-MAD-S 1.6 annealed each briefly and kept whichever of 600 or more local disturbances, swaps of unlike atoms among them, lowered it, and r²SCAN relaxed it to about zero stress. Such a glass can still settle further, and a deposited film can be more porous, less pure or crystalline.", "atoms_in_a_cell": {"B": 80, "Zr": 40}, "in_r²SCAN_without_spin": {"density_g_cm3": 5.58, "one_cell's_rough_bulk_modulus_GPa": 190, "states_at_the_Fermi_level_per_eV_and_atom": 0.25, "mean_Bader_charges_e": {"B": -0.79, "Zr": 1.57}}}, "over_the_voids": {"solution_energy_eV": {"count": 6, "mean": {"PBEsol": 1.28, "RPBE": 1.45}, "r²SCAN's_range": [-0.12, 2.14], "r²SCAN's_standard_error": 0.34, "methods'_agreement_beyond_0.05_eV": {"on_each_member's_sign": {"agree": 5, "disagree": 1}, "on_each_pair's_order": {"agree": 15, "disagree": 0}}}, "barrier_eV": {"count": 6, "mean": {"r²SCAN": 2.51, "PBEsol": 2.64, "RPBE": 2.42}, "r²SCAN's_range": [0.47, 3.83], "r²SCAN's_standard_error": 0.53, "methods'_agreement_beyond_0.05_eV": {"on_each_member's_sign": {"agree": 6, "disagree": 0}, "on_each_pair's_order": {"agree": 13, "disagree": 2}}}, "top_over_the_element_eV": {"count": 6, "mean": {"r²SCAN": 3.93, "PBEsol": 3.91, "RPBE": 3.87}, "r²SCAN's_range": [2.18], "r²SCAN's_standard_error": 0.5, "methods'_agreement_beyond_0.05_eV": {"on_each_member's_sign": {"agree": 6, "disagree": 0}, "on_each_pair's_order": {"agree": 14, "disagree": 0, "too_close_to_tell": 1}}}}, "voids": [{"cell": 1, "took_the_site_of_a_host_atom": "B", "barrier_eV": {"PBEsol": 3.94, "RPBE": 3.51}, "end_over_start_eV": {"PBEsol": 3.88, "RPBE": 3.46}, "log10_of_the_hop's_rate_per_s": {"100 °C": {"r²SCAN": -37.4, "PBEsol": -40.3, "RPBE": -34.6, "spread": 5.7}, "400 °C": {"r²SCAN": -14.7, "PBEsol": -16.3, "RPBE": -13.2, "spread": 3.1}}, "in_r²SCAN": {"start's_distance_from_the_void_Å": 1.1, "at_the_start": {"neighbours": {"B": {"count": 7, "shortest_Å": 2.52, "mean_Å": 2.67}, "Zr": {"count": 9, "shortest_Å": 2.89, "mean_Å": 3.23}}, "charge_e": 1.34, "volume_Å³": 14.4, "moment_μB": 0.0}, "host_atoms_displaced_over_1_Å_at_the_start": {"B": 2}, "rise_in_the_cell's_pressure_on_insertion_GPa": 4.16, "estimated_change_at_a_relaxed_volume_eV": {"solution_energy": -0.4, "barrier": -0.33}, "at_the_top": {"neighbours": {"B": {"count": 7, "shortest_Å": 2.33, "mean_Å": 2.65}, "Zr": {"count": 9, "shortest_Å": 3.09, "mean_Å": 3.39}}, "charge_e": 1.49, "volume_Å³": 15.1, "moment_μB": 0.0, "atoms_near": "B 2.10 -0.97 -0.32; B -2.14 0.80 0.50; B 2.10 0.51 -1.10; B -2.52 -0.79 0.18; B -1.93 1.87 -0.73; B 1.83 2.09 -0.50; Zr 0.27 2.12 -2.24; B 1.51 2.59 1.03; Zr -1.19 -2.66 1.27; Zr -1.06 2.71 1.33; Zr -1.84 -0.20 2.72; Zr 0.23 -3.06 -1.33; Zr -2.60 0.28 -2.29; B -0.36 0.02 -3.47; Zr 2.20 -1.40 2.34"}, "moving_most_across_the_top": "the guest", "at_the_end": {"neighbours": {"B": {"count": 7, "shortest_Å": 2.35, "mean_Å": 2.62}, "Zr": {"count": 9, "shortest_Å": 2.97, "mean_Å": 3.38}}, "charge_e": 1.4, "volume_Å³": 14.7, "moment_μB": 0.0}, "jump_Å": 2.31, "neighbours_left_behind": 7, "other_atoms_that_moved_over_1_Å": ["B 2.2", "Zr 1.9", "B 1.7", "B 1.2"], "band": [[0.0, 0.0], [0.1, 0.28], [0.1, 1.12], [0.1, 2.37], [0.1, 1.74], [0.2, 2.29], [0.3, 2.74], [0.5, 2.86], [0.8, 3.44], [1.6, 3.74], [2.3, 3.58]], "other_bands'_tops_eV": ["2.77 (to no well)"], "moved_with_spin": false, "rise_in_the_cell's_pressure_from_start_to_top_GPa": 1.52}}, {"cell": 1, "solution_energy_eV": {"r²SCAN": 1.71, "RPBE": 1.74}, "barrier_eV": {"r²SCAN": 0.47, "PBEsol": 0.76, "RPBE": 0.45}, "top_over_the_element_eV": {"r²SCAN": 2.18, "PBEsol": 2.17, "RPBE": 2.19}, "end_over_start_eV": {"r²SCAN": -0.27, "PBEsol": 0.03, "RPBE": -0.32}, "log10_of_the_hop's_rate_per_s": {"100 °C": {"r²SCAN": 6.6, "PBEsol": 2.7, "RPBE": 6.8, "spread": 4.1}, "400 °C": {"r²SCAN": 9.6, "PBEsol": 7.5, "RPBE": 9.8, "spread": 2.3}}, "in_r²SCAN": {"start's_distance_from_the_void_Å": 1.4, "at_the_start": {"neighbours": {"B": {"count": 9, "shortest_Å": 2.5, "mean_Å": 2.76}, "Zr": {"count": 7, "shortest_Å": 2.56, "mean_Å": 3.16}}, "charge_e": 1.32, "volume_Å³": 14.2, "moment_μB": 0.0, "atoms_near": "B -1.26 1.80 1.19; B -2.01 1.44 -0.40; B 0.54 1.95 1.58; Zr 1.43 -1.69 1.29; B -1.28 -1.62 1.56; B 1.61 0.70 2.13; B 0.03 -2.44 -1.37; Zr -2.06 -0.76 -1.75; B -0.81 -2.75 0.30; B -1.45 1.72 -2.09; Zr 1.43 -0.61 -2.76; B 2.90 -1.14 -0.64; B 1.77 -2.41 -1.14; Zr 0.58 3.04 -0.87; Zr -0.46 -0.12 3.31; Zr 3.22 1.13 0.21; B -0.42 1.14 -3.31; Zr -3.15 0.01 1.67"}, "host_atoms_displaced_over_1_Å_at_the_start": {"B": 2, "Zr": 1}, "rise_in_the_cell's_pressure_on_insertion_GPa": 3.02, "estimated_change_at_a_relaxed_volume_eV": {"solution_energy": -0.21, "barrier": -0.19}, "at_the_top": {"neighbours": {"B": {"count": 6, "shortest_Å": 2.44, "mean_Å": 2.67}, "Zr": {"count": 8, "shortest_Å": 2.73, "mean_Å": 3.3}}, "charge_e": 1.38, "volume_Å³": 14.8, "moment_μB": 0.0}, "moving_most_across_the_top": "B, 2.7 Å from the guest", "at_the_end": {"neighbours": {"B": {"count": 8, "shortest_Å": 2.43, "mean_Å": 2.62}, "Zr": {"count": 9, "shortest_Å": 2.86, "mean_Å": 3.37}}, "charge_e": 1.48, "volume_Å³": 14.1, "moment_μB": 0.0}, "jump_Å": 2.06, "neighbours_left_behind": 5, "other_atoms_that_moved_over_1_Å": ["B 1.9", "B 1.3"], "band": [[0.0, 0.0], [0.1, 0.33], [0.4], [0.8, 0.57], [1.3, 0.5], [1.4, 0.19], [1.5, 0.17], [1.6, 0.26], [1.6, 0.51], [1.8, 0.06], [2.1, -0.18]], "other_bands'_tops_eV": ["2.91 (unfinished)"], "moved_with_spin": false, "rise_in_the_cell's_pressure_from_start_to_top_GPa": 1.15}}, {"cell": 2, "solution_energy_eV": {"r²SCAN": 1.27, "PBEsol": 0.91, "RPBE": 1.26}, "barrier_eV": {"r²SCAN": 3.09, "PBEsol": 3.3, "RPBE": 3.11}, "top_over_the_element_eV": {"r²SCAN": 4.37, "PBEsol": 4.22, "RPBE": 4.37}, "end_over_start_eV": {"r²SCAN": 2.75, "PBEsol": 2.85, "RPBE": 2.76}, "log10_of_the_hop's_rate_per_s": {"100 °C": {"r²SCAN": -28.9, "PBEsol": -31.7, "RPBE": -29.1, "spread": 2.8}, "400 °C": {"r²SCAN": -10.0, "PBEsol": -11.6, "RPBE": -10.1, "spread": 1.6}}, "in_r²SCAN": {"start's_distance_from_the_void_Å": 0.6, "at_the_start": {"neighbours": {"B": {"count": 6, "shortest_Å": 2.43, "mean_Å": 2.64}, "Zr": {"count": 9, "shortest_Å": 2.73, "mean_Å": 3.25}}, "charge_e": 1.03, "volume_Å³": 15.6, "moment_μB": 0.0}, "host_atoms_displaced_over_1_Å_at_the_start": {"B": 1}, "rise_in_the_cell's_pressure_on_insertion_GPa": 2.82, "estimated_change_at_a_relaxed_volume_eV": {"solution_energy": -0.18, "barrier": -0.15}, "at_the_top": {"neighbours": {"B": {"count": 8, "shortest_Å": 2.33, "mean_Å": 2.74}, "Zr": {"count": 9, "shortest_Å": 2.58, "mean_Å": 3.32}}, "charge_e": 0.96, "volume_Å³": 16.0, "moment_μB": 0.0}, "moving_most_across_the_top": "the guest", "at_the_end": {"neighbours": {"B": {"count": 8, "shortest_Å": 2.32, "mean_Å": 2.64}, "Zr": {"count": 6, "shortest_Å": 2.44, "mean_Å": 2.97}}, "charge_e": 0.94, "volume_Å³": 15.0, "moment_μB": 0.0}, "jump_Å": 2.9, "neighbours_left_behind": 10, "other_atoms_that_moved_over_1_Å": ["B 1.2"], "band": [[0.0, 0.0], [0.4, 0.6], [0.9, 1.67], [1.4, 2.31], [2.0, 2.86], [2.5, 3.22], [2.8, 2.95], [2.9, 2.8]], "other_bands'_tops_eV": ["3.22", "3.24", "3.35", "3.40 (unfinished)", "3.96 (unfinished)"], "moved_with_spin": false, "rise_in_the_cell's_pressure_from_start_to_top_GPa": 0.98}}, {"cell": 2, "took_the_site_of_a_host_atom": "Zr", "doubts": ["Some of these results are doubtful; see the notes after them."], "solution_energy_eV": {"r²SCAN": 2.14, "PBEsol": 2.14, "RPBE": 2.18}, "barrier_eV": {"r²SCAN": 2.2, "PBEsol": 2.03, "RPBE": 2.15}, "top_over_the_element_eV": {"r²SCAN": 4.34, "PBEsol": 4.16, "RPBE": 4.32}, "end_over_start_eV": {"r²SCAN": 1.76, "PBEsol": 1.79, "RPBE": 1.78}, "log10_of_the_hop's_rate_per_s": {"100 °C": {"r²SCAN": -16.8, "PBEsol": -14.5, "RPBE": -16.1, "spread": 2.3}, "400 °C": {"r²SCAN": -3.3, "PBEsol": -2.0, "RPBE": -2.9, "spread": 1.3}}, "host_settled_by_eV": {"r²SCAN": 0.42}, "in_r²SCAN": {"start's_distance_from_the_void_Å": 1.6, "at_the_start": {"neighbours": {"B": {"count": 8, "shortest_Å": 2.47, "mean_Å": 2.57}, "Zr": {"count": 9, "shortest_Å": 2.94, "mean_Å": 3.36}}, "charge_e": 1.48, "volume_Å³": 13.7, "moment_μB": 0.0}, "host_atoms_displaced_over_1_Å_at_the_start": {"B": 7, "Zr": 2}, "rise_in_the_cell's_pressure_on_insertion_GPa": 4.1, "estimated_change_at_a_relaxed_volume_eV": {"solution_energy": -0.41, "barrier": 0.13}, "at_the_top": {"neighbours": {"B": {"count": 9, "shortest_Å": 2.24, "mean_Å": 2.68}, "Zr": {"count": 7, "shortest_Å": 2.54, "mean_Å": 3.3}}, "charge_e": 1.39, "volume_Å³": 13.4, "moment_μB": 0.0}, "moving_most_across_the_top": "the guest", "at_the_end": {"neighbours": {"B": {"count": 11, "shortest_Å": 2.29, "mean_Å": 2.7}, "Zr": {"count": 8, "shortest_Å": 2.51, "mean_Å": 3.42}}, "charge_e": 1.45, "volume_Å³": 13.0, "moment_μB": 0.0}, "jump_Å": 2.3, "neighbours_left_behind": 6, "other_atoms_that_moved_over_1_Å": ["B 2.1", "Zr 1.9"], "band": [[0.0, 0.0], [0.2, 0.88], [0.2, 1.43], [0.4, 1.29], [0.6, 1.36], [0.7, 1.4], [0.9, 1.39], [1.3, 1.81], [1.9, 2.05], [2.2, 1.81], [2.3, 1.61]], "moved_with_spin": false, "rise_in_the_cell's_pressure_from_start_to_top_GPa": -0.75}, "notes_on_the_results": {"doubts": ["The host settled by 0.4 eV around this guest, so its cell is no longer quite the one that other guests met."]}}, {"cell": 3, "solution_energy_eV": {"r²SCAN": -0.12, "PBEsol": 0.19, "RPBE": 0.01}, "barrier_eV": {"r²SCAN": 3.83, "PBEsol": 3.65, "RPBE": 3.6}, "top_over_the_element_eV": {"r²SCAN": 3.71, "PBEsol": 3.84, "RPBE": 3.61}, "end_over_start_eV": {"r²SCAN": 2.48, "PBEsol": 2.56, "RPBE": 2.41}, "log10_of_the_hop's_rate_per_s": {"100 °C": {"r²SCAN": -38.8, "PBEsol": -36.3, "RPBE": -35.7, "spread": 3.1}, "400 °C": {"r²SCAN": -15.5, "PBEsol": -14.1, "RPBE": -13.8, "spread": 1.7}}, "in_r²SCAN": {"start's_distance_from_the_void_Å": 1.4, "at_the_start": {"neighbours": {"B": {"count": 9, "shortest_Å": 2.44, "mean_Å": 2.8}, "Zr": {"count": 7, "shortest_Å": 3.02, "mean_Å": 3.4}}, "charge_e": 1.52, "volume_Å³": 15.7, "moment_μB": 0.0}, "host_atoms_displaced_over_1_Å_at_the_start": {"B": 4, "Zr": 3}, "rise_in_the_cell's_pressure_on_insertion_GPa": 5.66, "estimated_change_at_a_relaxed_volume_eV": {"solution_energy": -0.7, "barrier": -0.15}, "at_the_top": {"neighbours": {"B": {"count": 10, "shortest_Å": 2.26, "mean_Å": 2.67}, "Zr": {"count": 8, "shortest_Å": 2.69, "mean_Å": 3.5}}, "charge_e": 1.43, "volume_Å³": 14.7, "moment_μB": 0.0}, "moving_most_across_the_top": "the guest", "at_the_end": {"neighbours": {"B": {"count": 8, "shortest_Å": 2.41, "mean_Å": 2.55}, "Zr": {"count": 7, "shortest_Å": 2.91, "mean_Å": 3.34}}, "charge_e": 1.46, "volume_Å³": 14.0, "moment_μB": 0.0, "cell's_moment_μB": 0.2}, "jump_Å": 2.95, "neighbours_left_behind": 10, "other_atoms_that_moved_over_1_Å": ["Zr 2.1", "B 1.8", "B 1.3"], "band": [[0.0, 0.0], [0.1, 0.16], [0.2, 1.3], [0.0, 2.46], [0.2, 2.95], [0.7, 3.37], [2.0, 3.41], [2.3, 3.47], [2.8, 3.74], [3.0, 3.0], [3.0, 2.28]], "band's_warnings": ["neb_end_point"], "other_bands'_tops_eV": ["5.22 (unfinished)"], "proposed_paths_that_gave_no_band": 1, "moved_with_spin": false, "rise_in_the_cell's_pressure_from_start_to_top_GPa": 0.58}}, {"cell": 3, "solution_energy_eV": {"r²SCAN": 1.48, "PBEsol": 1.01, "RPBE": 1.43}, "barrier_eV": {"r²SCAN": 1.72, "PBEsol": 2.16, "RPBE": 1.7}, "top_over_the_element_eV": {"r²SCAN": 3.2, "PBEsol": 3.17, "RPBE": 3.13}, "end_over_start_eV": {"r²SCAN": 0.07, "RPBE": 0.21}, "log10_of_the_hop's_rate_per_s": {"100 °C": {"r²SCAN": -10.4, "PBEsol": -16.3, "RPBE": -10.1, "spread": 6.2}, "400 °C": {"r²SCAN": 0.2, "PBEsol": -3.0, "RPBE": 0.4, "spread": 3.4}}, "in_r²SCAN": {"start's_distance_from_the_void_Å": 0.9, "at_the_start": {"neighbours": {"B": {"count": 8, "shortest_Å": 2.38, "mean_Å": 2.61}, "Zr": {"count": 9, "shortest_Å": 2.92, "mean_Å": 3.31}}, "charge_e": 1.33, "volume_Å³": 13.6, "moment_μB": 0.0, "atoms_near": "B 2.11 1.00 0.44; B -1.60 0.12 -1.98; B 1.09 1.73 1.57; B -2.13 -1.23 -0.83; B -1.48 1.74 -1.26; B 1.91 1.22 -1.32; B -0.04 -2.68 -0.53; B -0.51 2.09 1.79; Zr 1.47 -1.98 1.56; Zr 0.88 -1.28 -2.47; Zr -2.80 0.73 0.60; Zr 0.35 2.98 -0.31; Zr -0.63 0.11 3.12; Zr -1.76 -2.45 1.33; B -1.79 -2.84 -1.16"}, "host_atoms_displaced_over_1_Å_at_the_start": {"B": 1}, "rise_in_the_cell's_pressure_on_insertion_GPa": 2.49, "estimated_change_at_a_relaxed_volume_eV": {"solution_energy": -0.13, "barrier": -0.29}, "at_the_top": {"neighbours": {"B": {"count": 9, "shortest_Å": 2.37, "mean_Å": 2.7}, "Zr": {"count": 8, "shortest_Å": 2.93, "mean_Å": 3.3}}, "charge_e": 1.37, "volume_Å³": 14.0, "moment_μB": 0.0, "atoms_near": "B -0.60 0.43 -2.25; B -0.77 1.87 -1.25; B -1.96 -1.37 -0.34; B 1.54 1.17 1.55; B 2.53 0.77 0.29; B 0.54 -2.73 -0.29; Zr 1.61 -1.00 -2.24; Zr -2.77 0.46 0.99; B -2.73 -0.25 -1.20; B -1.10 -2.67 -0.92; Zr 2.12 -1.50 1.74; Zr -1.17 -2.42 1.61; B 0.49 2.33 2.10; Zr 1.04 3.03 -0.12; Zr 0.04 0.30 3.30; B 2.78 1.31 -1.29; B -1.95 2.86 -0.44"}, "moving_most_across_the_top": "Zr, 3.0 Å from the guest", "at_the_end": {"neighbours": {"B": {"count": 11, "shortest_Å": 2.36, "mean_Å": 2.71}, "Zr": {"count": 9, "shortest_Å": 2.85, "mean_Å": 3.52}}, "charge_e": 1.56, "volume_Å³": 13.4, "moment_μB": 0.0}, "jump_Å": 2.03, "neighbours_left_behind": 6, "other_atoms_that_moved_over_1_Å": ["Zr 2.0", "B 1.1", "B 1.1"], "band": [[0.0, 0.0], [0.1, 0.13], [0.5, 0.44], [0.6, 1.08], [0.8, 1.67], [0.9, 1.32], [1.3, 1.25], [1.8, 0.9], [2.0, 0.52], [2.0, 0.23], [2.0, 0.1]], "moved_with_spin": false, "rise_in_the_cell's_pressure_from_start_to_top_GPa": 1.9}}], "run_times": ["a search for paths on the learned potential PET-MAD-S 1.6 (121 atoms): 9,209 s on 16 vCPUs (AMD EPYC).", "r²SCAN relaxations and elastic bands in our DFT code, for a guest in a void, 9 runs (121 atoms): 23 to 75 s each on one H100.", "searches for saddles and their ends with a learned potential, and not DFT, 6 runs (121 atoms): 25 to 88 s each on one shared H100.", "searches for lower electronic states, and single points in r²SCAN, PBEsol and RPBE, in our DFT code, 9 runs (120 to 121 atoms): 23 to 91 s each on one H100.", "r²SCAN relaxation of an element's crystal in our DFT code (2 atoms): 22 s on 8 vCPUs (AMD EPYC).", "PBEsol relaxation of an element's crystal in our DFT code (2 atoms): 14 s on 8 vCPUs (AMD EPYC).", "RPBE relaxation of an element's crystal in our DFT code (2 atoms): 13 s on 8 vCPUs (AMD EPYC).", "searches for lower electronic states, and single points in r²SCAN, PBEsol and RPBE, in our DFT code (120 atoms): 20 s on one H200."]}